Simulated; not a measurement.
{"formula": "Mg6Ni2In", "space_group": "Immm", "property": "plasma frequency and Fermi velocity", "method": {"name": "r²SCAN", "program": "The DFT code and BoltzTraP2 26.3.1", "known_error": "In our tests on 28 metals, its plasma frequencies missed the measured ones by 13% in the median and were mostly too high, most of all in the magnets Fe and FeSn, at 1.7 and 2.6 times the measured."}, "notes": ["BoltzTraP2 interpolated the bands from 5373 irreducible k-points. The sums over the Fermi surface are at 300 K, without spin–orbit coupling. The plasma frequency is Drude's, unscreened. All electrons are taken to have one mean free path λ, which isn't calculated. Correlations that make electrons heavier are left out."], "values": {"plasma_frequency_eV": 4.13, "rms_fermi_velocity_1e5_m_per_s": 5.46, "resistivity_times_mean_free_path_1e-16_ohm_m2": 17.3, "lowest_plasma_frequency_eV": 3.85, "highest_plasma_frequency_eV": 4.61, "resistivity_times_mean_free_path_along_best_axis_1e-16_ohm_m2": 14.4, "resistivity_times_mean_free_path_along_worst_axis_1e-16_ohm_m2": 19.2}, "structure": {"cell": {"a": 8.22, "b": 8.811, "c": 9.441}, "sites": [["Mg", "8l", 0, 0.1882, 0.1674], ["Mg", "8m", 0.2898, 0, 0.2496], ["Mg", "8n", 0.3131, 0.2882, 0], ["Ni", "4e", 0.1685, 0, 0], ["Ni", "4i", 0, 0, 0.3787], ["In", "2b", 0, 0.5, 0.5], ["In", "2d", 0.5, 0, 0.5]], "relaxed_in": "r²SCAN", "starting_structure": "a calculated one from the Alexandria database"}, "ground_state": {"method": "r²SCAN", "program": "dft", "energy_above_hull_meV_per_atom": 20, "magnetic_order": "none"}, "notes_on_the_results": {"notes": ["The plasma frequency is 4.61 eV along c, 3.88 along b and 3.85 along a, with a root mean square of 4.13. On their own k-mesh, these sums have 0.42 states per eV and atom at the Fermi level.", "The resistivity times λ is 14.4 × 10⁻¹⁶ Ω m² along c, 19.2 along b and 19.2 along a, with a harmonic mean of 17.3."]}, "run_times": {"this_property": ["r²SCAN single point with band energies, 16 runs (18 atoms, 5×5×5 k-mesh): from 10 s (bands at 46 k-points) to 74 s (bands at 1,075 k-points) on 16 vCPUs (AMD EPYC), summing to 11 min.", "BoltzTraP2, band interpolation and Boltzmann transport, 5 runs (18 atoms, 8 bands): from 4 s (46 irreducible k-points) to 24 s (1,879 irreducible k-points) on 4 vCPUs (AMD EPYC), summing to 50 s.", "BoltzTraP2, band interpolation and Boltzmann transport (18 atoms, 8 bands, 5,373 irreducible k-points): 90 s on 32 vCPUs (AMD EPYC).", "Together these used 3.8 vCPU-hours."]}}